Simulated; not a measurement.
{"case": "Pt in place of Ti at the interface of TiSi(010) on Si(110)", "method": "The results below are calculated by density functional theory, and not measured. Each follows the name of its functional. The learned potential PET-MAD relaxed 229 starting structures. From its lowest and undistorted sites, r²SCAN in our DFT code (PAW, 500 eV, Gaussian smearing of 0.1 eV) relaxed 24 to 0.02 eV/Å on a shifted 3×3 k-mesh, and gave the listed sites' values on 6×5. The slab has a dipole correction. Its two ends are held, at the distance that PET-MAD's relaxation or else the clean cell gave, unless r²SCAN's stress across it was over 0.3 GPa and so reset that. HSE06, also in our DFT code, ran on the whole cell at r²SCAN's structures. Its value is its difference from r²SCAN on 4×3, added to r²SCAN's. Taking that on 3×3 instead moves the energies and shifts that are given by up to 0.01 eV. For 4 of HSE06's sites our DFT code warned that a state with a gap or unpaired electrons might lie lower, which wasn't pursued. Band edges are the bulk crystal's in the same functional, placed in the cell by the potential at its atoms. For the lower density, only each region's lowest site, and any undistorted rival of a distorted one, were relaxed again by r²SCAN in a wider cell, with spin where they had it and values on 3×3. The meshes leave a change of under about 0.03 eV between the densities unresolved. A site has spin only where a moment is given. Nothing has spin–orbit coupling.", "check_against_measurements": "This method failed its check against measurements: r²SCAN missed 14 segregation and partition energies at silicides and germanides by 0.46 eV (root mean square), against 0.28 eV for guessing zero, though nearly all of those rest on one study each and about half weren't at equilibrium. Its shifts at the lowest site missed 22 measured changes in the effective barrier, mostly at unknown densities of dopant, by 0.26 eV, against 0.29 eV for guessing no change, and had the right sign for only 11 of the 15 that were 0.1 eV or more. No measurement tested the segregation energy from the semiconductor's interior, which site is lowest, the barriers themselves, or any value in HSE06 or at the lower density.", "numerical_checks": "In 24 cases at contacts, r²SCAN single points in VASP came within 0.08 eV of our DFT code's for one segregation energy each and any shift, and a finer k-mesh moved those by up to 0.04 eV. A longer search found no lower site for that energy but for a form of Se in Si that only a dense sheet can take. A slab thinner by a fifth moved four dopants' energies at one contact by up to 0.07 eV from the semiconductor's interior and 0.13 eV from the metal's.", "limits": "This is one ordered interface at 0 K, with one dopant atom in each cell. It has no steps, dislocations, vacancies, clusters or second phases, which can dominate a real sample, and nothing tests whether so much of the dopant would dissolve.", "interface": "Calculated figures here are r²SCAN's, unless another method is named. TiSi (FeB type, space group Pnma, with a = 6.51, b = 3.63 and c = 4.99 Å before straining) is laid with its (010) face on Si(110), and its [1 0 −1] direction along the semiconductor's [0 0 1]. The semiconductor has r²SCAN's own lattice, and the contact is strained to fit it, by −0.2% along that direction and −2.8% across it, with a shear strain of 3.8%. That leaves it under a mean compression of 5.2 GPa, which a relaxed film lacks. That stress raises a dopant's energy inside the contact by about 0.16 eV for each 5 Å³ that it adds, and does the opposite for one that shrinks the crystal. This orientation was picked because it fits a small cell, and needn't be the one in which a real film grows. The Si ends in a plane of 6 Si. The next plane has 2 Si, and the one over it 4 Ti and 4 Si. At the interface, 2 Si lie off the contact's own sites, and are counted with it. The bonds from the semiconductor to the contact, up to 1.2 times the sum of the covalent radii, are 7 Si–Ti of 2.59 to 3.10 Å and 6 Si–Si of 2.33 to 2.62 Å. The slab has 29 Å of the semiconductor under 16 Å of the contact. The contact's far face is held on the strained crystal's sites, and is bare. The clean slab is calculated without spin, though r²SCAN would give that face moments of up to 0.3 μB an atom. Hydrogen closes every bond of the semiconductor's far face. The learned potential PET-MAD searched over where each crystal ends and how the two lie, with single atoms of Ti and Si added or removed, and r²SCAN relaxed 10 of its lowest structures. The lowest of those was taken. Short anneals with that potential then found no lower arrangement of the same atoms. The search may have missed a lower structure, and kept only abrupt ones, so any mixing or further reaction of the two crystals is left out. The structure wasn't compared with a measured one.", "definitions": "The segregation energy is that of the cell with Pt on the lowest site found at the interface, less that with it on the lowest found in one side's interior, both in place of Ti. It is negative where the dopant prefers the interface, which reaches from about 3.6 Å under the boundary to 4.4 Å over it. The boundary is the height at which Si, below, meets TiSi. The energies in sites count from that lowest site at the interface. Every cell is neutral and has one dopant, so in an interior too the dopants form a sheet. Its carriers can pass to the other side, 1 to 2 nm away, so that reference isn't a bulk crystal's at a set Fermi level. The shift is the doped cell's barrier for electrons less the clean cell's, from the electrostatic potential at the deep atoms of each side, so that it includes any band bending in the first 1 to 2 nm. The barrier for holes changes by as much the other way. A barrier lies between the Fermi level and a band edge of bulk Si, and is negative where the Fermi level is in that band. Pt was also tried in place of Si or as an interstitial, with DFT only where the potential put that near the lowest. Sites that replace different atoms are compared at the chemical potentials that the crystals Si and TiSi set.", "warnings": ["Some of these results are doubtful; see the notes after them."], "dopant_density_in_1e14_per_cm2": 1.59, "segregation_energy_eV": {"from the interior of TiSi": {"r2SCAN": -0.91, "HSE06": -0.95}}, "electron_barrier_shift_eV": {"r2SCAN": -0.03, "HSE06": -0.01}, "lowest_site_at_the_interface": {"relaxed_in": "r2SCAN", "place": "the second atomic layer of TiSi", "sort": "in place of Ti", "height_over_the_boundary_A": 1.4, "neighbours": "7 Si at 2.32 to 3.20 Å and 3 Ti at 2.97 to 3.27 Å", "replaces_atom": 119, "moved_off_that_site_A": 0.6}, "barriers_eV": {"r2SCAN": {"clean": {"for electrons": 0.29, "for holes": 0.49}, "doped": {"for electrons": 0.26, "for holes": 0.52}}, "HSE06": {"clean": {"for electrons": 0.42, "for holes": 0.73}, "doped": {"for electrons": 0.41, "for holes": 0.74}}}, "at_a_lower_density_in_r2SCAN": {"dopant_density_in_1e14_per_cm2": 0.8, "segregation_energy_eV": {"from the interior of TiSi": -0.97}, "electron_barrier_shift_eV": -0.01, "neighbours_at_the_interface": "7 Si at 2.32 to 3.30 Å and 3 Ti at 2.96 to 3.31 Å"}, "over_all_sorts_of_site_in_r2SCAN": {"lowest_sort": {"at the interface": "in place of Si", "inside Si": "in place of Si", "inside TiSi": "in place of Ti"}, "segregation_energy_eV": {"from the interior of Si": -2.32, "from the interior of TiSi": -2.08}, "electron_barrier_shift_eV": 0.39}, "sites": [{"relaxed_in": "r2SCAN", "place": "the interior of Si", "sort": "in place of Si", "height_over_the_boundary_A": -16.2, "neighbours": "4 Si at 2.33 to 2.34 Å", "replaces_atom": 45, "counts_as_the_interface": false, "energy_eV": {"r2SCAN": 1.16}}, {"relaxed_in": "r2SCAN", "place": "the first atomic layer of Si", "sort": "in place of Si", "height_over_the_boundary_A": -0.4, "neighbours": "5 Si at 2.37 to 2.66 Å and 2 Ti at 2.80 to 2.91 Å", "replaces_atom": 86, "moved_off_that_site_A": 0.5, "counts_as_the_interface": true, "energy_eV": {"r2SCAN": -1.17, "HSE06": -1.23}, "electron_barrier_shift_eV": {"r2SCAN": 0.39, "HSE06": 0.49}}, {"relaxed_in": "r2SCAN", "place": "the first atomic layer of Si", "sort": "in place of Si", "height_over_the_boundary_A": -0.4, "neighbours": "5 Si at 2.36 to 2.57 Å and 2 Ti at 2.74 to 3.05 Å", "replaces_atom": 94, "moved_off_that_site_A": 0.5, "counts_as_the_interface": true, "energy_eV": {"r2SCAN": -1.15}, "electron_barrier_shift_eV": {"r2SCAN": 0.16}}, {"relaxed_in": "r2SCAN", "place": "the second atomic layer of TiSi", "sort": "in place of Ti", "height_over_the_boundary_A": 1.2, "neighbours": "8 Si at 2.42 to 3.22 Å and 3 Ti at 3.26 to 3.44 Å", "replaces_atom": 104, "moved_off_that_site_A": 0.6, "counts_as_the_interface": true, "energy_eV": {"r2SCAN": 0.52}, "electron_barrier_shift_eV": {"r2SCAN": -0.02}}, {"relaxed_in": "r2SCAN", "place": "the second atomic layer of TiSi", "sort": "in place of Ti", "height_over_the_boundary_A": 1.4, "neighbours": "7 Si at 2.32 to 3.20 Å and 3 Ti at 2.97 to 3.27 Å", "replaces_atom": 119, "moved_off_that_site_A": 0.6, "counts_as_the_interface": true, "energy_eV": {"r2SCAN": 0.0, "HSE06": 0.0}, "electron_barrier_shift_eV": {"r2SCAN": -0.03, "HSE06": -0.01}}, {"relaxed_in": "r2SCAN", "place": "the second atomic layer of TiSi", "sort": "in place of Ti", "height_over_the_boundary_A": 2.2, "neighbours": "7 Si at 2.30 to 3.29 Å and 5 Ti at 2.76 to 3.35 Å", "replaces_atom": 120, "moved_off_that_site_A": 0.9, "counts_as_the_interface": true, "energy_eV": {"r2SCAN": 0.17}, "electron_barrier_shift_eV": {"r2SCAN": 0.07}}, {"relaxed_in": "r2SCAN", "place": "the second atomic layer of TiSi", "sort": "in place of Ti", "height_over_the_boundary_A": 2.3, "neighbours": "8 Si at 2.34 to 3.28 Å and 5 Ti at 2.74 to 3.32 Å", "replaces_atom": 103, "moved_off_that_site_A": 0.6, "largest_move_of_another_atom_A": 0.7, "counts_as_the_interface": true, "energy_eV": {"r2SCAN": 0.07, "HSE06": -0.03}, "electron_barrier_shift_eV": {"r2SCAN": 0.14, "HSE06": 0.14}}, {"relaxed_in": "r2SCAN", "place": "the third atomic layer of TiSi", "sort": "in place of Ti", "height_over_the_boundary_A": 3.3, "neighbours": "7 Si at 2.38 to 2.75 Å and 6 Ti at 3.10 to 3.37 Å", "replaces_atom": 107, "counts_as_the_interface": true, "energy_eV": {"r2SCAN": 0.69}, "electron_barrier_shift_eV": {"r2SCAN": -0.01}}, {"relaxed_in": "r2SCAN", "place": "the interior of TiSi", "sort": "in place of Ti", "height_over_the_boundary_A": 7.1, "neighbours": "7 Si at 2.37 to 2.85 Å and 7 Ti at 3.12 to 3.29 Å", "replaces_atom": 115, "counts_as_the_interface": false, "energy_eV": {"r2SCAN": 0.91, "HSE06": 0.95}}, {"relaxed_in": "r2SCAN", "place": "the interior of TiSi", "sort": "in place of Ti", "height_over_the_boundary_A": 7.2, "neighbours": "7 Si at 2.38 to 2.87 Å and 7 Ti at 3.13 to 3.28 Å", "replaces_atom": 116, "counts_as_the_interface": false, "energy_eV": {"r2SCAN": 0.92}}], "change_in_an_electrons_potential_energy": {"about": "In r²SCAN, with the dopant on that lowest site: the median over the other atoms in slices of 4 Å, against the deep atoms of Si.", "height_over_the_boundary_A": [-30, -27, -23, -18, -13, -9, -6, -2, 2, 6, 10, 14, 16], "eV": [0.0, 0.0, 0.0, 0.0, 0.0, 0.0, 0.0, 0.01, -0.01, 0.04, 0.03, 0.03, 0.03]}, "structures": {"about": "Cartesian positions in Å, both relaxed in r²SCAN. The doped one has the lowest site at the interface, and began from PET-MAD's relaxed structure. Atoms count from 1.", "cell": [[3.8496, 5.4442, 0.0], [-7.6993, 5.4442, 0.0], [0.0, 0.0, 60.0668]], "boundary_z": 37.27, "held_atoms": [1, 2, 3, 4, 13, 14, 15, 16, 25, 26, 27, 28, 37, 38, 39, 40, 41, 42, 149, 150, 151, 152, 153, 154, 155, 156, 169, 170, 171, 172, 173, 174, 175, 176], "clean": ["Si -3.870 5.435 7.718", "Si -1.946 6.774 7.718", "Si -1.946 8.147 9.627", "Si -3.870 4.062 9.627", "Si -3.870 5.424 11.549", "Si -1.945 6.785 11.549", "Si -1.944 8.146 13.472", "Si -3.869 4.063 13.472", "Si -3.868 5.424 15.397", "Si -1.943 6.785 15.397", "Si -1.943 8.146 17.322", "Si -3.867 4.063 17.322", "Si 3.829 5.435 7.717", "Si -5.795 6.774 7.717", "Si 1.904 2.703 9.626", "Si -3.870 9.506 9.626", "Si 3.830 5.424 11.548", "Si -5.794 6.785 11.548", "Si 1.905 2.702 13.471", "Si -3.869 9.507 13.471", "Si 3.831 5.424 15.395", "Si -5.793 6.785 15.395", "Si 1.907 2.702 17.319", "Si -3.867 9.507 17.320", "Si -0.021 5.435 7.717", "Si 1.904 6.774 7.717", "Si -1.946 2.703 9.626", "Si -0.021 4.062 9.626", "Si -0.020 5.424 11.549", "Si 1.905 6.785 11.548", "Si -1.944 2.702 13.472", "Si -0.019 4.063 13.472", "Si -0.019 5.424 15.397", "Si 1.906 6.785 15.396", "Si -1.943 2.702 17.321", "Si -0.018 4.063 17.322", "H -3.870 4.567 6.501", "H -1.946 7.642 6.501", "H -3.870 10.011 6.500", "H -5.794 7.641 6.500", "H -0.020 4.567 6.501", "H -1.945 2.198 6.501", "Si -3.867 5.424 19.248", "Si -1.942 6.785 19.248", "Si -1.942 8.145 21.174", "Si -3.866 4.063 21.173", "Si -3.866 5.423 23.099", "Si -1.941 6.785 23.100", "Si -1.941 8.144 25.027", "Si -3.866 4.062 25.026", "Si -3.866 5.420 26.955", "Si -1.942 6.783 26.956", "Si -1.943 8.137 28.888", "Si -3.867 4.055 28.883", "Si 3.833 5.424 19.244", "Si -5.791 6.786 19.243", "Si 1.909 2.703 21.166", "Si -3.866 9.508 21.168", "Si 3.835 5.425 23.091", "Si -5.789 6.786 23.088", "Si 1.911 2.705 25.009", "Si -3.863 9.509 25.014", "Si 3.839 5.428 26.936", "Si -5.786 6.789 26.928", "Si 1.916 2.714 28.841", "Si -3.856 9.514 28.859", "Si -0.017 5.424 19.247", "Si 1.908 6.785 19.245", "Si -1.942 2.702 21.169", "Si -0.017 4.063 21.172", "Si -0.016 5.424 23.098", "Si 1.909 6.785 23.093", "Si -1.941 2.702 25.017", "Si -0.016 4.064 25.024", "Si -0.016 5.424 26.952", "Si 1.911 6.784 26.940", "Si -1.939 2.699 28.863", "Si -0.016 4.065 28.880", "Si -3.873 5.412 30.814", "Si -1.949 6.777 30.822", "Si -1.957 8.107 32.773", "Si -3.889 4.034 32.742", "Si -3.887 5.393 34.677", "Si -1.949 6.738 34.726", "Si -2.080 7.944 36.746", "Si -4.039 3.983 36.582", "Si -3.848 10.880 30.779", "Si -5.777 6.797 30.752", "Si 1.938 2.745 32.643", "Si -3.837 9.536 32.710", "Si 0.026 0.054 34.607", "Si -5.761 6.829 34.536", "Si 2.049 2.935 36.284", "Si -3.714 9.740 36.615", "Si -0.017 5.426 30.813", "Si 1.913 6.780 30.781", "Si -1.945 2.708 32.690", "Si -0.016 4.061 32.741", "Si -0.009 5.392 34.701", "Si 1.890 6.778 34.590", "Si -2.051 2.660 36.531", "Si -0.061 4.017 36.655", "Ti 1.283 3.524 38.951", "Ti -7.450 5.613 38.976", "Si -0.340 5.495 38.693", "Si -1.035 2.499 38.875", "Ti -1.170 4.171 40.784", "Ti 1.240 3.502 42.593", "Ti -7.474 5.580 42.590", "Ti 1.639 6.272 40.656", "Si 0.246 1.966 40.794", "Si -0.033 5.640 42.552", "Si -1.223 2.342 42.585", "Si -4.755 9.577 40.792", "Ti -1.151 4.175 44.399", "Ti 1.645 6.260 44.406", "Si 0.252 1.948 44.417", "Si -4.762 9.583 44.425", "Ti -2.688 6.306 38.860", "Ti -3.601 2.720 38.799", "Si -3.770 8.521 38.936", "Si -5.036 4.799 38.818", "Ti -5.006 6.885 40.763", "Ti -2.602 6.204 42.540", "Ti -3.651 2.860 42.541", "Ti -2.185 8.980 40.799", "Si -3.597 4.656 40.682", "Si -3.902 8.329 42.608", "Si -5.032 5.088 42.573", "Si -0.919 6.832 40.683", "Ti -5.015 6.884 44.422", "Ti -2.191 8.996 44.403", "Si -3.590 4.670 44.398", "Si -0.912 6.859 44.396", "Si -5.215 6.891 38.025", "Si 1.828 6.035 37.887", "Ti 1.243 3.489 46.245", "Ti -7.487 5.585 46.249", "Si -0.045 5.621 46.237", "Si -1.210 2.359 46.239", "Ti -1.163 4.175 48.072", "Ti 1.244 3.483 49.911", "Ti -7.496 5.581 49.913", "Ti 1.651 6.263 48.072", "Si 0.250 1.952 48.071", "Si -0.045 5.618 49.897", "Si -1.207 2.355 49.897", "Si -4.760 9.579 48.072", "Ti -1.162 4.168 51.736", "Ti 1.244 3.487 53.567", "Ti -7.494 5.583 53.567", "Ti 1.649 6.264 51.736", "Si 0.251 1.951 51.736", "Si -0.045 5.616 53.567", "Si -1.208 2.355 53.567", "Si -4.762 9.579 51.736", "Ti -2.606 6.205 46.234", "Ti -3.646 2.857 46.238", "Si -3.887 8.338 46.244", "Si -5.050 5.076 46.240", "Ti -5.014 6.892 48.073", "Ti -2.607 6.204 49.912", "Ti -3.648 2.858 49.912", "Ti -2.193 8.986 48.073", "Si -3.598 4.673 48.069", "Si -3.894 8.339 49.897", "Si -5.054 5.077 49.898", "Si -0.912 6.856 48.069", "Ti -5.011 6.890 51.736", "Ti -2.606 6.209 53.567", "Ti -3.645 2.861 53.567", "Ti -2.201 8.986 51.736", "Si -3.599 4.673 51.736", "Si -3.894 8.338 53.567", "Si -5.058 5.077 53.567", "Si -0.912 6.857 51.736"], "doped": ["Si -3.870 5.435 7.667", "Si -1.946 6.774 7.667", "Si -1.946 8.147 9.576", "Si -3.870 4.062 9.576", "Si -3.876 5.425 11.499", "Si -1.951 6.787 11.499", "Si -1.956 8.149 13.423", "Si -3.880 4.066 13.424", "Si -3.885 5.428 15.348", "Si -1.960 6.790 15.349", "Si -1.965 8.152 17.274", "Si -3.890 4.069 17.275", "Si 3.829 5.435 7.667", "Si -5.795 6.774 7.667", "Si 1.904 2.703 9.575", "Si -3.870 9.506 9.575", "Si 3.823 5.425 11.497", "Si -5.801 6.787 11.498", "Si 1.894 2.705 13.421", "Si -3.880 9.511 13.422", "Si 3.814 5.428 15.346", "Si -5.810 6.790 15.347", "Si 1.885 2.708 17.271", "Si -3.889 9.514 17.272", "Si -0.021 5.435 7.667", "Si 1.904 6.774 7.667", "Si -1.946 2.703 9.576", "Si -0.021 4.062 9.576", "Si -0.027 5.425 11.498", "Si 1.898 6.786 11.499", "Si -1.956 2.705 13.423", "Si -0.031 4.066 13.423", "Si -0.036 5.428 15.348", "Si 1.889 6.790 15.348", "Si -1.965 2.708 17.273", "Si -0.040 4.070 17.274", "H -3.870 4.567 6.451", "H -1.946 7.642 6.451", "H -3.870 10.011 6.450", "H -5.794 7.641 6.450", "H -0.020 4.567 6.451", "H -1.945 2.198 6.450", "Si -3.894 5.431 19.200", "Si -1.969 6.793 19.200", "Si -1.974 8.154 21.126", "Si -3.899 4.072 21.127", "Si -3.903 5.433 23.054", "Si -1.978 6.795 23.053", "Si -1.984 8.156 24.979", "Si -3.908 4.074 24.982", "Si -3.914 5.433 26.912", "Si -1.989 6.796 26.907", "Si -1.996 8.151 28.837", "Si -3.920 4.069 28.842", "Si 3.805 5.432 19.196", "Si -5.819 6.793 19.196", "Si 1.876 2.712 21.119", "Si -3.898 9.517 21.121", "Si 3.797 5.436 23.044", "Si -5.827 6.797 23.043", "Si 1.869 2.717 24.964", "Si -3.905 9.522 24.968", "Si 3.792 5.443 26.890", "Si -5.832 6.803 26.885", "Si 1.866 2.731 28.798", "Si -3.907 9.531 28.814", "Si -0.045 5.431 19.200", "Si 1.880 6.793 19.199", "Si -1.974 2.711 21.123", "Si -0.049 4.073 21.126", "Si -0.053 5.434 23.052", "Si 1.872 6.796 23.049", "Si -1.982 2.714 24.974", "Si -0.057 4.076 24.980", "Si -0.062 5.438 26.908", "Si 1.864 6.799 26.898", "Si -1.990 2.715 28.823", "Si -0.067 4.081 28.838", "Si -3.932 5.425 30.776", "Si -2.007 6.788 30.768", "Si -2.024 8.125 32.709", "Si -3.953 4.046 32.708", "Si -3.956 5.382 34.660", "Si -2.027 6.725 34.628", "Si -2.167 8.001 36.573", "Si -4.137 3.970 36.589", "Si -3.903 10.901 30.732", "Si -5.831 6.816 30.711", "Si 1.886 2.763 32.604", "Si -3.897 9.565 32.665", "Si -0.038 0.097 34.556", "Si -5.809 6.850 34.503", "Si 1.986 2.997 36.229", "Si -3.788 9.797 36.563", "Si -0.071 5.440 30.773", "Si 1.857 6.799 30.745", "Si -2.004 2.729 32.656", "Si -0.071 4.076 32.703", "Si -0.067 5.416 34.656", "Si 1.820 6.821 34.571", "Si -2.109 2.668 36.550", "Si -0.136 4.042 36.611", "Ti 1.232 3.536 38.904", "Ti -7.475 5.604 38.969", "Si -0.385 5.495 38.675", "Si -1.091 2.503 38.906", "Ti -1.159 4.169 40.820", "Ti 1.244 3.498 42.575", "Ti -7.469 5.569 42.567", "Ti 1.606 6.281 40.668", "Si 0.261 1.962 40.780", "Si -0.031 5.645 42.573", "Si -1.217 2.330 42.586", "Si -4.770 9.584 40.767", "Ti -1.154 4.169 44.395", "Ti 1.657 6.253 44.422", "Si 0.263 1.942 44.409", "Si -4.754 9.572 44.404", "Pt -2.387 6.797 38.650", "Ti -3.605 2.704 38.881", "Si -3.883 8.556 38.851", "Si -4.934 4.867 38.774", "Ti -4.958 6.874 40.669", "Ti -2.601 6.193 42.600", "Ti -3.654 2.851 42.558", "Ti -2.191 9.026 40.741", "Si -3.571 4.687 40.689", "Si -3.887 8.323 42.568", "Si -5.021 5.082 42.552", "Si -0.973 6.818 40.720", "Ti -5.004 6.880 44.393", "Ti -2.190 8.990 44.398", "Si -3.602 4.652 44.403", "Si -0.903 6.857 44.410", "Si -5.501 6.881 37.945", "Si 1.780 6.046 37.892", "Ti 1.250 3.485 46.239", "Ti -7.487 5.576 46.242", "Si -0.038 5.615 46.241", "Si -1.201 2.355 46.239", "Ti -1.162 4.170 48.068", "Ti 1.246 3.482 49.909", "Ti -7.495 5.579 49.910", "Ti 1.657 6.259 48.072", "Si 0.255 1.949 48.067", "Si -0.043 5.617 49.897", "Si -1.204 2.354 49.896", "Si -4.756 9.572 48.066", "Ti -1.162 4.168 51.736", "Ti 1.244 3.487 53.567", "Ti -7.494 5.583 53.567", "Ti 1.649 6.264 51.736", "Si 0.251 1.951 51.736", "Si -0.045 5.616 53.567", "Si -1.208 2.355 53.567", "Si -4.762 9.579 51.736", "Ti -2.604 6.195 46.231", "Ti -3.638 2.855 46.239", "Si -3.887 8.330 46.235", "Si -5.047 5.075 46.236", "Ti -5.011 6.889 48.072", "Ti -2.606 6.203 49.912", "Ti -3.645 2.856 49.913", "Ti -2.190 8.983 48.070", "Si -3.597 4.670 48.070", "Si -3.892 8.338 49.896", "Si -5.052 5.075 49.896", "Si -0.909 6.852 48.068", "Ti -5.011 6.890 51.736", "Ti -2.606 6.209 53.567", "Ti -3.645 2.861 53.567", "Ti -2.201 8.986 51.736", "Si -3.598 4.673 51.736", "Si -3.894 8.338 53.567", "Si -5.058 5.077 53.567", "Si -0.912 6.857 51.736"]}, "notes_on_the_results": {"warnings": ["At the interface r²SCAN puts Pt 1.17 eV lower in place of Si, so the main values aren't those of its lowest site.", "In r²SCAN a site in the second atomic layer of TiSi is only 0.07 eV over the interface's lowest and gives a shift of +0.14 eV, so the shift hangs on which is taken.", "In r²SCAN the fit leaves TiSi under a mean pressure of 5.2 GPa, which can move a misfitting dopant's energy there by tenths of an eV from a relaxed film's."]}, "run_times": ["r²SCAN relaxation in our DFT code, 27 runs (176 to 177 atoms): 285 to 709 s each on 16 vCPUs (AMD EPYC).", "search of the dopant's sites with the learned potential PET-MAD (176 atoms): 580 s on 16 vCPUs (AMD EPYC).", "r²SCAN single point in our DFT code, 24 runs (2 to 176 atoms): 3 to 837 s each on 16 vCPUs (AMD EPYC).", "HSE06 single point in our DFT code, 10 runs (176 atoms): 324 to 523 s each on 32 vCPUs (AMD EPYC).", "HSE06 single point in our DFT code (2 atoms): 7 s on 16 vCPUs (AMD EPYC).", "HSE06 single point in our DFT code (8 atoms): 41 s on 16 vCPUs (AMD EPYC).", "r²SCAN relaxation in our DFT code, 4 runs (352 atoms): 322 to 482 s each on 32 vCPUs (AMD EPYC).", "r²SCAN single point in our DFT code, 4 runs (352 atoms): 238 to 539 s each on 32 vCPUs (AMD EPYC).", "r²SCAN band edges of a bulk crystal in our DFT code, 2 runs (2 atoms): 5 s each on 16 vCPUs (AMD EPYC).", "HSE06 band edges of a bulk crystal in our DFT code (2 atoms): 7 s on 16 vCPUs (AMD EPYC)."]}